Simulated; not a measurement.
{"formula": "Pr5Si2O8(SeO3)3F", "space_group": "P-1", "property": "point defect", "of": {"defect": "Cl on O's site", "site": ["O", "2i", 0.3626, 0.6732, 0.0881]}, "method": {"name": "HSE06 supercell at one k-point, with the atoms held where r²SCAN left them after a search in PBEsol, and corrected for its size", "program": "VASP 6.6.1, with our DFT code for the band gap and the permittivities, and pydefect 0.10.1 for the correction"}, "notes": ["Only the nearest neighbours are listed, so longer bonds may be left out.", "The remaining notes are on the crystal's structure and ground state.", "Pr is calculated as trivalent, with its 4f electrons held in the core, so their moment and levels are left out. Its PAW file is pslibrary's, regenerated with an added f projector that was set by agreement with VASP.", "Pr's filled 4f level can really lie above the anions' bands, and narrow the gap greatly.", "The gap in r²SCAN is usually too narrow, unless a real 4f level lies inside it."], "caution": "Some of these results are doubtful; see the notes after them.", "structure": {"cell": {"a": 7.059, "b": 9.865, "c": 12.927, "alpha": 70.55, "beta": 76.87, "gamma": 69.47}, "sites": [["Pr", "2i", 0.0951, 0.1365, 0.3961], ["Pr", "2i", 0.298, 0.9738, 0.7365], ["Pr", "2i", 0.2983, 0.4185, 0.6228], ["Pr", "2i", 0.3107, 0.9197, 0.1441], ["Pr", "2i", 0.3524, 0.4701, 0.2605], ["Si", "2i", 0.1183, 0.7229, 0.3832], ["Si", "2i", 0.4779, 0.7941, 0.5287], ["Se", "2i", 0.0836, 0.6273, 0.8386], ["Se", "2i", 0.0869, 0.226, 0.8924], ["Se", "2i", 0.464, 0.2932, 0.0264], ["O", "2i", 0.0214, 0.9053, 0.3448], ["O", "2i", 0.0227, 0.0852, 0.8733], ["O", "2i", 0.0296, 0.6277, 0.3326], ["O", "2i", 0.0896, 0.6615, 0.5178], ["O", "2i", 0.0944, 0.8019, 0.7617], ["O", "2i", 0.0961, 0.3772, 0.2289], ["O", "2i", 0.143, 0.1614, 0.0221], ["O", "2i", 0.2456, 0.905, 0.526], ["O", "2i", 0.293, 0.5151, 0.78], ["O", "2i", 0.3224, 0.1947, 0.8112], ["O", "2i", 0.3542, 0.6904, 0.3185], ["O", "2i", 0.3626, 0.6732, 0.0881], ["O", "2i", 0.3778, 0.1703, 0.587], ["O", "2i", 0.4284, 0.1968, 0.3692], ["O", "2i", 0.4388, 0.692, 0.8711], ["O", "2i", 0.4537, 0.8987, 0.9499], ["O", "2i", 0.4916, 0.3879, 0.4418], ["F", "2i", 0.3468, 0.0482, 0.2565]], "relaxed_in": "r²SCAN", "starting_structure": "a calculated one from the Materials Project"}, "values": {"host_band_gap_eV": 5.58, "stable_charges": [1, 0, -1], "transition_levels": [{"charges": "+1/0", "above_valence_band_eV": 2.24, "below_conduction_band_eV": 3.34}, {"charges": "0/-1", "above_valence_band_eV": 2.94, "below_conduction_band_eV": 2.64}]}, "ground_state": {"method": "r²SCAN", "program": "our DFT code", "energy_above_hull_meV_per_atom": 0, "magnetic_order_without_4f_moments": "none"}, "notes_on_the_results": {"notes": ["Charges from +1 to −1 were calculated, in a supercell of 112 atoms whose images lie 9.9 Å apart. There, at one mean-value k-point, away from Γ, VASP relaxed twelve defect structures with PBEsol, and then, with r²SCAN, the best at each charge that the defect held. A relaxation stops, often at its first step in the second functional, once it is predicted to gain under 4 meV more in the first or 8 meV in the second, and that gain is counted. One that runs out of steps may have up to 50 meV left. The size correction (after Kumagai and Oba) uses a static permittivity of 10.9 to 17.3 by axis. Of three sites it is on the one that is lowest at a charge of +1, by 0.05 and 0.09 eV in PBEsol. Its other charges were started only there, and on another site its levels may differ. Of the 17 sites that O has, only three were calculated.", "VASP then ran HSE06 on three of the defect's structures and on the perfect cell, with the atoms held. Those are the states that were stable in r²SCAN or might become so, and the hybrid hasn't tested any other charge. The valence-band top is the perfect cell's highest level, moved by r²SCAN's step from its k-point to the true top, and the gap of 5.6 eV is HSE06's by our DFT code. The 4f electrons of Pr are held in the core, so any band edge, level or trapping that they would bring is left out.", "As the Fermi level rises through the gap, the defect's charge goes from +1 to 0, then −1. (+1/0) lies 2.24 eV above the valence-band top and 3.34 eV below the conduction-band bottom. (0/−1) lies 2.94 eV above the valence-band top and 2.64 eV below the conduction-band bottom.", "Counting from the valence-band top, the study from r²SCAN's energies, in the same gap, has (+1/0) at 2.22 eV; (0/−1) at 2.92 eV.", "At a charge of +1, it has 2 Se at 2.33 to 2.84 Å, 1 O at 2.79 Å and 1 Pr at 2.81 Å, where O had 2 Se at 1.71 to 2.95 Å, 1 Pr at 2.46 Å and 1 O at 2.69 Å, and lies 0.8 Å off the site. At a charge of 0, with one unpaired electron and 59% of the atoms' spin on one Se, it has 2 Pr at 2.73 to 3.10 Å, 2 Se at 2.76 Å and 5 O at 2.86 to 3.33 Å, where O had 2 Se at 1.71 to 2.95 Å, 2 Pr at 2.46 to 2.65 Å and 5 O at 2.53 to 3.28 Å, and lies 0.7 Å off the site, and one Se atom has moved 0.8 Å away from the defect's site. At a charge of −1, it has 2 Pr at 2.73 to 3.05 Å, 2 Se at 2.73 to 2.97 Å and 5 O at 2.88 to 3.32 Å, where O had 1 Se at 1.71 Å, 2 Pr at 2.46 to 2.65 Å and 4 O at 2.53 to 3.28 Å, and lies 0.7 Å off the site, and one Se atom has moved 1.0 Å away from the defect's site.", "HSE06 often makes so wide a gap too narrow, by a few tenths of an eV or, in the widest, by over 2 eV, so levels may lie further from one edge or both than is given, and one just inside the true gap may be missed."], "on_the_method": {"known_error": "Twenty donors' levels were 0.13 eV from measured ones on average, but the eight deeper than 0.1 eV were 0.3 off and the worst 1.2."}}, "run_times": {"this_property": ["Our DFT code, r²SCAN single point (56 atoms, 18 k-points): 17 s on 16 vCPUs (AMD EPYC).", "Our DFT code, HSE06 single point with band energies (56 atoms, 8 k-points, bands at 5 k-points): 8.6 min on 32 vCPUs (AMD EPYC).", "Our DFT code, r²SCAN single point with band energies (56 atoms, 24 k-points, bands at 4 k-points): 16 s on 16 vCPUs (AMD EPYC).", "Our DFT code, r²SCAN DFPT Γ-point phonons, permittivity and Born charges with their ground state (56 atoms, 18 k-points, 32-point k-mesh for the field's response in a reduced basis): 3.9 h on 16 vCPUs (AMD EPYC).", "pydefect, finite-size charge corrections, 13 runs: 2 to 3 s each on 4 vCPUs (AMD EPYC), summing to 34 s.", "Its runs, timed or not, include those on the perfect crystal, and the semilocal search for the defect's structures."]}}